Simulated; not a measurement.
{"formula": "Ti(SeO3)2", "space_group": "P2_1/c", "property": "point defect", "of": {"defect": "Cl on O's site", "site": ["O", "4e", 0.1003, 0.053, 0.7526]}, "method": {"name": "r²SCAN supercell at one k-point, searched from several starting structures in PBEsol, relaxed in VASP, given its energies by single points in our DFT code, corrected for its size, and set against HSE06's band edges", "program": "VASP 6.6.1 for the supercells' structures, with our DFT code for their energies, our DFT code for the band edges and the permittivity, and pydefect 0.10.1 for the correction", "known_error": "Twenty donors' levels were 0.15 eV from measured ones on average, but the seven deeper than 0.1 eV were 0.4 off and the worst 1.4; formation energies were 0.5 eV off for Schottky and Frenkel pairs, nearly all in halides, and a like calculation of neutral oxygen vacancies was 0.8 eV off. All those tests but the oxygen vacancies' had VASP's energies for the supercells, and not our DFT code's. The cells weren't relaxed again in our DFT code, which would usually change the energies only slightly."}, "notes": ["Charges from +1 to −1 were calculated, in a supercell of 54 atoms whose images lie 9.6 Å apart. There, at one mean-value k-point, away from Γ, VASP relaxed twelve defect structures with PBEsol, and then, with r²SCAN, the best at each charge that the defect held. A relaxation stops, often at its first step in the second functional, once it is predicted to gain under 4 meV more in the first or 8 meV in the second, and that gain is counted. One that runs out of steps may have up to 50 meV left. The size correction (after Kumagai and Oba) uses a static permittivity of 20 to 33 by axis. Of three sites it is on the one that is lowest at a charge of +1, by 0.49 and 0.66 eV in PBEsol. Its other charges were started only there, and on another site its levels may differ.", "Only the nearest neighbours are listed, so longer bonds may be left out. In such a compound of Ti, HSE06's gap may be too wide as well as too narrow, and the levels' depths err with it. The edges' error also passes into the formation energies of charged states, and of those with a shallow or localised carrier.", "The remaining notes are on the crystal's structure and ground state.", "The gap in r²SCAN is typically 20 to 30% too narrow, by our tests."], "caution": "Some of these results are doubtful; see the notes after them.", "structure": {"cell": {"a": 4.772, "b": 8.333, "c": 6.846, "beta": 110.92}, "sites": [["Ti", "2a", 0, 0, 0], ["Se", "4e", 0.3655, 0.1419, 0.6786], ["O", "4e", 0.1003, 0.053, 0.7526], ["O", "4e", 0.26, 0.1615, 0.1715], ["O", "4e", 0.3342, 0.6538, 0.5931]], "relaxed_in": "r²SCAN", "starting_structure": "a measured one from the Crystallography Open Database"}, "values": {"host_band_gap_eV": 4.03, "stable_charges": [1], "further_charges_may_be_stable": true, "transition_levels": [], "formation_energy_with_fermi_level_at_valence_band_top_eV": {"+1": -1.11}, "formation_energy_with_fermi_level_in_mid_gap_eV": 0.9, "growth_for_these_energies": {"favours_the_defect": "most", "chemical_potentials_from_elements_at_0_K_eV": {"Cl": -1.2, "O": -1.18}, "in_equilibrium_with": ["Cl₂ gas at 1000 K and 1 bar", "elemental Se", "solid TiO₂ from the Materials Project"]}}, "ground_state": {"method": "r²SCAN", "program": "our DFT code", "energy_above_hull_meV_per_atom": 0, "magnetic_order": "none"}, "notes_on_the_results": {"notes": ["Aligned by the mean electrostatic potential, HSE06's valence-band top lies 0.60 eV below r²SCAN's, and its conduction-band bottom 0.51 eV above r²SCAN's, whose gap is 2.92 eV with the supercell's settings. Unless it is said below, a deep level stays put while those edges move, so its depth changes by that edge's shift.", "The formation energies and levels are from single points in our DFT code with r²SCAN, at the same k-point, on the structures that VASP relaxed: the perfect cell's and the defect's at charges of +1, 0 and −1. The elements' energies are our DFT code's too, as the chemical potentials are. The structures, the spins, the orbitals that decide which states count and the relaxation that follows a capture are VASP's. So are r²SCAN's own gap and band edges above.", "At a charge of +1, it has 1 Se at 2.27 Å and 1 Ti at 2.71 Å, where O had 1 Se at 1.69 Å and 1 Ti at 1.97 Å, and lies 0.4 Å off the site. At a charge of −1, it has 1 Ti at 2.29 Å, where O had 1 Se at 1.69 Å and 1 Ti at 1.97 Å, and lies 0.3 Å off the site, and one Se atom has moved 1.5 Å away from the defect's site.", "The following capture's numbers are only for information, and aren't settled, since the energy of one of its two charges isn't. At a charge of −1 the defect can capture a hole from the valence-band top, which frees 2.88 eV. The atoms then move, by 5.4 amu^½ Å in mass-weighted distance, and give 0.94 eV to phonons, so the emission peaks at 1.94 eV. Of that relaxation, 0.33 eV is the correction for the cell's size, mostly for the ions' polarisation beyond it. The motion and its forces are only those within the cell. By the forces that set off that motion, the phonons' mean energy is 69 meV, and so the Huang–Rhys factor is 13. That makes the band 0.60 eV wide at half its height in the cold, and 0.64 eV at 300 K. The two states' parabolas cross 1.0 eV up, which is the classical barrier to capture without light. Any error in HSE06's gap passes into these energies. This capture is at the level (0/−1), 2.88 eV above the valence-band top and 1.15 eV below the conduction-band bottom. That isn't among the levels above, since the state at a charge of 0 misses being stable by 0.11 eV where it comes nearest. In that state, with one unpaired electron and 54% of the atoms' spin on one Se, it has 1 Ti at 2.35 Å, 1 O at 2.85 Å and 1 Se at 2.86 Å, where O had 1 Se at 1.69 Å, 1 Ti at 1.97 Å and 1 O at 2.66 Å, and lies 0.3 Å off the site, and one Se atom has moved 1.0 Å away from the defect's site.", "At a charge of −1, but for the move of the conduction-band bottom to HSE06's, electrons are bound hardly more deeply than in the perfect crystal, if at all, and may lie on the host. So that charge isn't counted. Whether a charge more negative than +1 is stable isn't known, since that turns on an energy that this method can't give.", "These numbers aren't settled, and are only for information. With the Fermi level at the valence-band top, the formation energy came out at 1.99 eV at a charge of 0 and 4.87 eV at −1. Counted from the valence-band top, the runs put the level (+1/−1) at 2.99 eV.", "Cl₂ and O₂ are taken as no richer than at 1000 K and 1 bar, and all else is at 0 K. With the Fermi level less than 1.11 eV above the valence-band top its energy is below zero, so it would form until it had pushed the Fermi level back."]}, "run_times": {"this_property": ["Our DFT code, r²SCAN single point, 5 runs: from 12 s (18 atoms, 40 k-points) to 36 s (54 atoms, 1 k-point, spin-polarised) on 4 vCPUs, summing to 1.7 min.", "Our DFT code, HSE06 single point with band energies (18 atoms, 40 k-points, bands at 5 k-points): 81 s on 16 vCPUs (AMD EPYC).", "Our DFT code, r²SCAN single point with band energies (18 atoms, 90 k-points, bands at 4 k-points): 23 s on 4 vCPUs (Intel Xeon).", "Our DFT code, r²SCAN DFPT Γ-point phonons, permittivity and Born charges with their ground state (18 atoms, 60 k-points, further k-points of its own for the field's response): 32 s on 16 vCPUs (AMD EPYC).", "pydefect, finite-size charge corrections, 12 runs: 2 to 4 s each on 4 vCPUs (Intel Xeon), summing to 28 s.", "Its runs, timed or not, include those on the perfect crystal, and any on an element, but not those behind its hull of competing phases."]}}